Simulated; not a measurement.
{"material": "amorphous AlN", "defect": "interstitial Ti", "method": "These results are calculated by density functional theory, in the hybrid HSE06 unless a key names another functional. The film is modelled by 6 periodic cells, with no surface, which were chosen from 12 for a low energy and a wide gap. First the learned potential PET-MAD-S 1.6 quenched them from the melt at about 100 K/ps, with springs to keep hot anions from pairing. r²SCAN then aged each by keeping whichever of over 100 local disturbances lowered it, and r²SCAN+rVV10 relaxed it to zero stress. Plain r²SCAN then relaxed its atoms once more. Each site is a random hollow of a cell. The film only relaxes about the defect, and isn't melted or annealed with it, so an impurity that was there during growth may be bonded otherwise. The search can move the defect by a bond or more, and to another place at each charge. Our plane-wave PAW DFT code relaxed each charge at fixed volume and spin, first in r²SCAN (500 eV) from distorted starts and from the neighbouring charges' structures, and then in HSE06 (450 eV) from the best of those, at the k-point (¼, ¼, ¼), with Γ too for the band edges. Spin–orbit coupling and zero-point motion are left out. Charged cells have Kumagai and Oba's correction, and vertical levels that of Gake et al., both in our own code, with the film's dielectric constants from perturbation theory in r²SCAN, at Γ in one to three of its cells.", "known_error": "In our tests, mostly on vacancies, H and main-group guests in oxides and nitrides, a site's thermodynamic level in HSE06 moved by 0.05 eV in VASP at the same structures (root mean square), by 0.2 in a cell four times as large, and by 0.2 with 60% more starts, which moved a mean of six sites by 0.1. Most hardly moved, and a few by 1 eV or more. Those starts moved HSE06's vertical levels by 0.4 eV, and formation energies in both HSE06 and r²SCAN by 0.2, apart from two sites in Si₃N₄. Where we compared them, HSE06's gaps of such cells lay from about 1.5 eV under measured ones (SiO₂ and AlN) to about 1 over (Nb₂O₅), so whether a level near an edge is in a real film's gap isn't settled.", "check_against_measurements": "We found no measured level of an identified defect in an amorphous nitride. In HSE06, eleven vertical levels in amorphous oxides were 0.9 eV from measured absorption, photoemission and detrapping energies (root mean square), which misses our bar of 0.6, though an absorption also has the attraction that these leave out. The error in a change was 1.2 eV, against 2.1 for predicting none. HSE06's thermodynamic levels in two silicate glasses failed against redox potentials in melts: under 80% of pairs were in order, and changes were worse than predicting none. A melt compensates each charge and these cells don't, and the errors follow the defect's charge, by about 1 eV for each unit.", "definitions": "A level is the Fermi level at which two relaxed charges are equal in energy, whatever barrier lies between them. A vertical level keeps the atoms of its first charge, and has no attraction between electron and hole. Each method's edges are its own highest filled and lowest empty levels of the same cell with nothing added. They can be tail states, and they and the film's own traps can lie on the miscoordinated atoms that a fast quench leaves. U is the level at which a charge gains an electron less that at which it loses one. It is given only at sites where every carrier is on or beside the defect, and the spin on the Ti changes in both steps with no bond between anions made or broken, so its mean needn't be the difference of the mean levels. A carrier counts as spread if under about half of it lies in a sphere of 15 atoms' volume. So small a cell can't hold a shallow, hydrogen-like state. A state with no unpaired electron is spin-restricted. Each method has its own state of each charge, which is the lowest that it found, except that one with a spread carrier has to be 0.7 eV lower to count, and one with a carrier trapped elsewhere 0.5 eV. Charges that weren't tried can be lower, as the film itself can trap further carriers. A bond is any contact within 0.45 Å of the covalent radii's sum that no third atom bridges at over 80°. Formation energies have the Fermi level at the method's own valence edge, and exchange atoms with ω-Ti. They leave out what the glass itself gained, where undoing the defect shows a gain. If the Ti held all the change, its formal valence would be the charge. An atom's spin or share is that in its Voronoi cell.", "charges_tried": ["+3", "+2", "+1", "0"], "charges_left_out_as_too_large_for_the_cell": ["+4"], "site": "5 of 6", "place_angstrom": [9.63, 7.19, 6.73], "the_host_cells_atoms_by_number_of_bonds_in_r2scan": {"Al": {"3": 2, "4": 50, "5": 2}, "N": {"3": 3, "4": 48, "5": 3}}, "structure_before_relaxing_made_from_the_r2scan_host": {"lattice_angstrom": [[10.479, -0.015, 0.032], [-0.015, 10.631, 0.062], [0.032, 0.062, 10.522]], "positions_angstrom": {"Al1": [3.15, 1.69, 5.89], "Al2": [1.75, 6.84, 5.74], "Al3": [10.29, 4.78, 3.6], "Al4": [6.52, 10.63, 10.24], "Al5": [8.08, 7.09, 2.48], "Al6": [2.25, 2.77, 8.8], "Al7": [0.48, 4.71, 6.62], "Al8": [5.97, 8.87, 3.47], "Al9": [9.98, 8.97, 7.02], "Al10": [8.47, 1.55, 9.95], "Al11": [3.83, 9.45, 5.52], "Al12": [2.97, 8.74, 2.9], "Al13": [4.85, 1.46, 7.86], "Al14": [4.55, 6.6, 1.9], "Al15": [8.0, 0.51, 7.07], "Al16": [7.97, 5.59, 5.41], "Al17": [8.32, 9.63, 1.28], "Al18": [0.63, 9.84, 2.33], "Al19": [9.01, 6.24, 8.34], "Al20": [2.17, 10.35, 8.19], "Al21": [5.87, 0.84, 5.16], "Al22": [10.29, 8.22, 10.36], "Al23": [2.81, 4.69, 3.76], "Al24": [1.4, 5.69, 9.27], "Al25": [7.61, 2.98, 6.95], "Al26": [4.69, 9.55, 8.3], "Al27": [9.5, 5.53, 0.59], "Al28": [3.67, 4.59, 6.86], "Al29": [9.61, 3.19, 1.52], "Al30": [6.46, 1.45, 2.33], "Al31": [1.29, 6.65, 1.68], "Al32": [5.45, 3.51, 4.5], "Al33": [6.77, 8.62, 6.18], "Al34": [7.8, 8.93, 8.92], "Al35": [0.27, 1.67, 6.6], "Al36": [8.44, 10.18, 4.32], "Al37": [1.11, 10.14, 5.19], "Al38": [10.3, 7.6, 4.13], "Al39": [8.29, 2.49, 4.54], "Al40": [2.15, 4.25, 1.29], "Al41": [4.29, 5.2, 9.83], "Al42": [3.2, 1.28, 3.08], "Al43": [3.3, 7.14, 7.7], "Al44": [6.4, 7.1, 0.09], "Al45": [0.46, 1.57, 3.57], "Al46": [6.67, 4.56, 1.71], "Al47": [0.76, 0.87, 0.32], "Al48": [4.6, 3.0, 1.59], "Al49": [9.87, 3.48, 9.01], "Al50": [4.78, 6.69, 4.98], "Al51": [6.12, 6.61, 7.74], "Al52": [3.08, 8.1, 10.41], "Al53": [7.17, 4.3, 9.81], "Al54": [3.65, 0.27, 0.32], "N55": [0.52, 8.19, 5.66], "N56": [8.35, 9.56, 6.15], "N57": [5.46, 4.02, 0.19], "N58": [6.38, 1.46, 6.85], "N59": [1.44, 0.96, 2.08], "N60": [7.03, 8.83, 0.12], "N61": [2.55, 4.32, 9.96], "N62": [4.51, 6.86, 0.05], "N63": [4.45, 1.88, 4.63], "N64": [1.21, 5.18, 4.79], "N65": [0.7, 3.12, 7.72], "N66": [4.61, 1.12, 1.71], "N67": [10.1, 2.3, 10.51], "N68": [3.46, 7.63, 5.92], "N69": [1.12, 8.05, 2.85], "N70": [10.17, 9.85, 0.72], "N71": [7.52, 0.82, 0.94], "N72": [9.23, 7.23, 1.07], "N73": [8.23, 4.23, 0.87], "N74": [10.2, 10.42, 3.93], "N75": [2.76, 10.07, 4.18], "N76": [8.03, 3.07, 8.78], "N77": [2.99, 3.21, 2.56], "N78": [7.16, 3.85, 5.32], "N79": [7.3, 1.01, 3.95], "N80": [6.04, 3.28, 2.76], "N81": [4.96, 0.36, 9.4], "N82": [1.91, 5.82, 7.39], "N83": [6.17, 8.52, 7.93], "N84": [3.09, 8.7, 8.66], "N85": [1.46, 1.66, 5.15], "N86": [6.47, 6.35, 1.88], "N87": [8.98, 1.88, 6.21], "N88": [9.02, 6.21, 3.88], "N89": [6.53, 6.78, 5.82], "N90": [3.71, 0.08, 6.93], "N91": [3.1, 9.31, 1.16], "N92": [3.58, 2.82, 7.44], "N93": [2.9, 5.79, 2.19], "N94": [2.22, 0.99, 9.6], "N95": [9.24, 5.37, 6.74], "N96": [5.63, 9.62, 5.1], "N97": [1.43, 7.2, 10.4], "N98": [7.24, 6.08, 9.14], "N99": [9.44, 8.08, 8.59], "N100": [7.76, 8.91, 3.01], "N101": [4.2, 4.88, 5.02], "N102": [8.02, 0.14, 8.86], "N103": [0.66, 10.47, 7.12], "N104": [4.56, 7.74, 3.34], "N105": [0.38, 4.84, 1.72], "N106": [4.53, 5.74, 8.02], "N107": [10.12, 5.24, 9.42], "N108": [9.69, 2.97, 3.39], "Ti109": [9.63, 7.19, 6.73]}}, "gap_in_hse06_ev": 3.39, "gap_in_r2scan_ev": 2.66, "levels": [{"charges": "+3/+2", "above_valence_edge_in_hse06_ev": 1.37, "below_conduction_edge_in_hse06_ev": 2.02, "above_valence_edge_in_r2scan_ev": 0.9}, {"charges": "+2/+1", "above_valence_edge_in_hse06_ev": 2.05, "below_conduction_edge_in_hse06_ev": 1.34, "above_valence_edge_in_r2scan_ev": 1.45}, {"charges": "+1/0", "above_valence_edge_in_hse06_ev": 2.57, "below_conduction_edge_in_hse06_ev": 0.82, "above_valence_edge_in_r2scan_ev": 2.01}], "vertical_levels": [{"from_charge": "+3", "to_charge": "+2", "above_valence_edge_in_hse06_ev": 2.09, "below_conduction_edge_in_hse06_ev": 1.3}, {"from_charge": "+2", "to_charge": "+3", "above_valence_edge_in_hse06_ev": 0.61, "below_conduction_edge_in_hse06_ev": 2.78}, {"from_charge": "+2", "to_charge": "+1", "above_valence_edge_in_hse06_ev": 2.87, "below_conduction_edge_in_hse06_ev": 0.52}, {"from_charge": "+1", "to_charge": "+2", "above_valence_edge_in_hse06_ev": 0.88, "below_conduction_edge_in_hse06_ev": 2.5}, {"from_charge": "+1", "to_charge": "0", "above_valence_edge_in_hse06_ev": 3.28, "below_conduction_edge_in_hse06_ev": 0.1}, {"from_charge": "0", "to_charge": "+1", "above_valence_edge_in_hse06_ev": 1.81, "below_conduction_edge_in_hse06_ev": 1.58}], "u_by_charge_in_hse06_ev": {"+2": 0.68, "+1": 0.52}, "states_in_hse06": [{"charge": "+3", "unpaired_electrons": 1, "carriers": "on or beside the defect", "lowest_of_the_charges_tried_at_fermi_levels": "below 1.37 eV", "formation_energy_in_r2scan_ev": -1.65, "correction_included_in_hse06_ev": 2.18, "bonds_of_the_added_Ti": "N at 1.99, N at 2.00, N at 2.06, N at 2.27, N at 2.51 Å", "atoms_with_most_spin": [{"atom": "Ti109", "spin": 0.73}, {"atom": "Al38", "spin": 0.1, "from_the_added_atom_angstrom": 2.6, "bonds": "N at 1.74, N at 1.82, N at 1.84 Å"}], "unpaired_electrons_tried_in_either_method": [1], "starts": {"HSE06": 1, "r²SCAN": 12}, "largest_force_ev_per_angstrom": 0.021, "relaxed_positions_of_atoms_that_moved_over_0.15_angstrom": {"Al9": [10.1, 9.05, 7.14], "Al12": [3.11, 8.74, 2.94], "Al16": [7.7, 5.26, 5.41], "Al18": [1.23, 9.76, 1.77], "Al25": [7.5, 2.76, 7.01], "Al37": [1.3, 10.51, 5.26], "Al38": [10.64, 8.63, 3.97], "N55": [0.34, 8.03, 5.66], "N56": [8.38, 9.36, 6.14], "N58": [6.35, 1.27, 6.89], "N69": [1.33, 8.13, 2.76], "N70": [10.28, 9.85, 0.6], "N72": [9.39, 7.21, 1.17], "N74": [10.27, 10.41, 4.09], "N78": [7.03, 3.62, 5.42], "N88": [8.77, 5.96, 3.95], "N95": [9.2, 5.62, 6.6], "N100": [7.91, 8.85, 3.11], "Ti109": [8.98, 7.3, 5.41]}}, {"charge": "+2", "unpaired_electrons": 2, "carriers": "on or beside the defect", "lowest_of_the_charges_tried_at_fermi_levels": "above 1.37 eV and below 2.05 eV", "formation_energy_in_r2scan_ev": -0.75, "correction_included_in_hse06_ev": 1.08, "bonds_of_the_added_Ti": "N at 2.11, N at 2.12, N at 2.21, N at 2.27, N at 2.46, Al at 2.51 Å", "atoms_with_most_spin": [{"atom": "Ti109", "spin": 1.37}, {"atom": "Al38", "spin": 0.21, "from_the_added_atom_angstrom": 2.5, "bonds": "N at 1.75, N at 1.84, N at 1.84, Ti at 2.51 Å"}], "other_minima": [{"uncorrected_energy_over_this_in_hse06_ev": 0.07, "unpaired_electrons": 0}], "unpaired_electrons_tried_in_either_method": [0, 2], "starts": {"HSE06": 2, "r²SCAN": 11}, "largest_force_ev_per_angstrom": 0.014, "relaxed_positions_of_atoms_that_moved_over_0.15_angstrom": {"Al9": [10.1, 9.04, 7.12], "Al12": [3.11, 8.74, 2.95], "Al16": [7.77, 5.27, 5.4], "Al18": [1.22, 9.76, 1.8], "Al25": [7.51, 2.79, 7.01], "Al37": [1.27, 10.45, 5.26], "Al38": [10.6, 8.58, 3.97], "N55": [0.39, 8.07, 5.68], "N58": [6.35, 1.29, 6.89], "N69": [1.33, 8.12, 2.77], "N70": [10.28, 9.85, 0.61], "N72": [9.38, 7.22, 1.16], "N78": [7.03, 3.64, 5.42], "N88": [8.73, 5.87, 3.88], "N95": [9.21, 5.58, 6.62], "N100": [7.89, 8.85, 3.11], "Ti109": [8.9, 7.36, 5.35]}}, {"charge": "+1", "unpaired_electrons": 1, "carriers": "on or beside the defect", "lowest_of_the_charges_tried_at_fermi_levels": "above 2.05 eV and below 2.57 eV", "formation_energy_in_r2scan_ev": 0.7, "correction_included_in_hse06_ev": 0.41, "bonds_of_the_added_Ti": "N at 2.16, N at 2.20, N at 2.26, N at 2.37, Al at 2.43, N at 2.48 Å", "atoms_with_most_spin": [{"atom": "Ti109", "spin": 1.01}], "other_minima": [{"uncorrected_energy_over_this_in_hse06_ev": 0.24, "unpaired_electrons": 3}], "unpaired_electrons_tried_in_either_method": [1, 3], "starts": {"HSE06": 2, "r²SCAN": 16}, "largest_force_ev_per_angstrom": 0.027, "relaxed_positions_of_atoms_that_moved_over_0.15_angstrom": {"Al5": [8.23, 7.15, 2.56], "Al9": [10.1, 9.02, 7.13], "Al12": [3.12, 8.73, 2.94], "Al16": [7.71, 5.24, 5.47], "Al18": [1.21, 9.78, 1.86], "Al25": [7.49, 2.76, 7.08], "Al37": [1.23, 10.35, 5.23], "Al38": [10.5, 8.46, 3.9], "Al46": [7.22, 4.75, 2.37], "Al48": [4.74, 3.1, 1.55], "Al53": [7.09, 4.28, 10.0], "N56": [8.37, 9.38, 6.13], "N57": [5.32, 3.91, 0.01], "N58": [6.34, 1.26, 6.91], "N69": [1.37, 8.12, 2.77], "N70": [10.29, 9.86, 0.63], "N72": [9.46, 7.19, 1.2], "N78": [6.99, 3.6, 5.49], "N88": [8.49, 5.61, 3.75], "N95": [9.2, 5.56, 6.61], "Ti109": [8.9, 7.33, 5.33]}}, {"charge": "0", "unpaired_electrons": 2, "carriers": "on or beside the defect", "lowest_of_the_charges_tried_at_fermi_levels": "above 2.57 eV", "formation_energy_in_r2scan_ev": 2.71, "bonds_of_the_added_Ti": "N at 2.23, N at 2.26, N at 2.33, Al at 2.44, N at 2.45, N at 2.48, Al at 2.77 Å", "atoms_with_most_spin": [{"atom": "Ti109", "spin": 1.58}], "other_minima": [{"uncorrected_energy_over_this_in_hse06_ev": 0.35, "unpaired_electrons": 4, "carriers": "some trapped elsewhere in the film"}], "unpaired_electrons_tried_in_either_method": [0, 2, 4], "starts": {"HSE06": 2, "r²SCAN": 17}, "largest_force_ev_per_angstrom": 0.032, "relaxed_positions_of_atoms_that_moved_over_0.15_angstrom": {"Al5": [8.29, 7.21, 2.69], "Al9": [10.1, 9.02, 7.12], "Al16": [7.72, 5.22, 5.46], "Al18": [1.17, 9.79, 1.91], "Al25": [7.49, 2.77, 7.08], "Al37": [1.2, 10.27, 5.24], "Al38": [10.46, 8.41, 3.89], "Al46": [7.24, 4.77, 2.39], "Al48": [4.74, 3.11, 1.56], "Al53": [7.08, 4.28, 10.01], "N57": [5.32, 3.9, 0.0], "N58": [6.34, 1.26, 6.91], "N69": [1.36, 8.11, 2.78], "N72": [9.43, 7.2, 1.21], "N78": [6.97, 3.6, 5.5], "N88": [8.49, 5.51, 3.75], "N95": [9.18, 5.51, 6.64], "N100": [7.69, 9.07, 2.9], "Ti109": [8.87, 7.34, 5.39]}}]}